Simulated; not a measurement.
{"material": "amorphous Si₅₄P₂₉Ba₁₇ oxide", "nominal_atomic_percent": {"Ba": 5.71, "O": 66.39, "P": 9.75, "Si": 18.15}, "how_its_cells_were_made": "The learned potential PET-MAD-S 1.6 cooled 6 melts of about 102 atoms (starting temperature 3800 to 4400 K) at 83 to 96 K/ps, with its pressure corrected to DFT's, to 45% of their starting temperature, and then to 300 K in a few ps. VASP, in r²SCAN+rVV10 without spin, then relaxed each glass's atoms and volume at 0 K. Springs kept the hot anions from pairing. So fast a quench leaves more disorder than a real glass has, and the composition may really crystallise or unmix.", "cell": "Number 1 of 6. One cell's values scatter about the glass's.", "atoms_in_the_cell": {"Ba": 6, "O": 67, "P": 10, "Si": 18}, "structure": {"method": "A learned potential's quench, last relaxed in r²SCAN+rVV10 by our DFT code.", "cubic_cell_side_angstrom": 11.435, "positions_angstrom": {"Ba": [[2.23, 2.25, 2.35], [9.01, 7.77, 4.62], [3.68, 11.31, 10.22], [0.61, 11.08, 6.84], [5.62, 0.63, 5.89], [0.48, 9.84, 1.14]], "O": [[1.67, 9.36, 4.92], [9.94, 10.32, 5.46], [5.53, 8.3, 7.07], [8.82, 1.31, 10.04], [10.78, 8.79, 10.61], [8.34, 0.94, 5.32], [5.98, 5.38, 3.63], [7.3, 2.76, 6.52], [5.53, 10.63, 8.04], [8.41, 7.3, 10.69], [4.58, 10.14, 0.95], [2.48, 7.65, 3.22], [5.44, 5.65, 6.53], [8.69, 2.52, 0.99], [4.48, 1.2, 3.49], [8.15, 4.66, 2.32], [4.5, 7.41, 4.89], [0.39, 4.34, 5.08], [5.46, 3.58, 5.24], [6.87, 8.78, 9.1], [6.27, 8.41, 0.24], [7.43, 10.07, 5.17], [8.44, 11.35, 0.81], [4.15, 2.21, 8.91], [4.97, 8.04, 2.31], [2.22, 8.06, 0.21], [0.52, 1.91, 5.66], [6.0, 6.44, 10.02], [11.28, 8.26, 3.25], [11.37, 1.49, 9.25], [3.93, 9.76, 3.92], [10.72, 5.8, 10.34], [9.46, 1.12, 7.44], [7.78, 5.19, 6.3], [5.88, 3.13, 2.8], [0.92, 6.89, 5.27], [10.53, 4.56, 1.22], [5.85, 3.86, 8.09], [7.61, 7.2, 2.66], [1.1, 10.36, 9.7], [1.86, 1.24, 11.35], [11.38, 2.68, 3.3], [3.3, 6.93, 7.24], [3.49, 4.61, 8.55], [4.92, 1.62, 1.0], [2.1, 6.54, 9.61], [6.76, 9.79, 2.19], [1.41, 5.66, 0.41], [2.95, 11.39, 5.53], [9.72, 2.96, 5.14], [0.01, 8.74, 8.09], [6.8, 0.92, 2.64], [3.7, 4.21, 3.51], [4.36, 8.8, 9.31], [8.48, 4.73, 11.07], [6.04, 5.51, 1.05], [10.13, 10.64, 9.03], [10.77, 1.1, 0.32], [5.03, 4.04, 10.42], [8.88, 10.92, 3.32], [1.23, 5.35, 7.42], [3.77, 6.09, 11.43], [8.74, 5.84, 8.62], [10.25, 5.93, 6.46], [9.49, 3.55, 7.52], [1.94, 11.13, 3.15], [0.52, 3.42, 10.84]], "P": [[2.61, 10.53, 4.35], [5.58, 9.16, 1.39], [4.62, 3.61, 8.96], [5.42, 1.64, 2.4], [8.66, 10.92, 4.95], [2.37, 6.7, 11.14], [5.48, 9.17, 8.39], [11.24, 2.88, 4.77], [11.29, 9.49, 9.38], [5.14, 4.1, 3.82]], "Si": [[2.53, 5.88, 8.18], [6.91, 7.74, 10.34], [0.5, 1.78, 10.76], [0.06, 4.85, 11.4], [9.09, 5.07, 7.25], [0.36, 5.61, 6.07], [9.12, 5.94, 10.17], [4.71, 7.03, 6.44], [6.99, 5.81, 2.37], [8.96, 4.11, 1.07], [7.71, 11.1, 2.22], [9.91, 0.8, 8.94], [5.26, 5.51, 11.11], [1.13, 7.99, 4.11], [3.96, 8.15, 3.59], [8.88, 2.32, 6.45], [6.41, 4.25, 6.53], [9.16, 1.23, 0.18]]}}, "density": {"method": "The volume that VASP's r²SCAN+rVV10 gave after the learned potential's quench.", "known_error": "It was 4% from the measured density (root mean square) in 45 oxide glasses and dense films.", "g_per_cm3": 3.01}, "thermal_conductivity": {"method": "Calculated by the harmonic theory of Allen and Feldman, in r²SCAN+rVV10 without spin, by our plane-wave PAW DFT code. That relaxed the cell's atoms again at its volume, to 0.003 eV/Å, and found its force constants by perturbation theory, at 500 eV and Γ. They were interpolated to 4×4×4 wavevectors, with the long-ranged forces of the Born charges. A mode's diffusivity sums its couplings to the others by the heat flux, and we gave that sum's delta function a Gaussian's standard deviation of 1.4 meV, which is four spacings of the lower half of the modes. The modes have Bose–Einstein statistics, and the structure is frozen at every temperature. Anharmonicity, the long free paths of sound waves, any electrons' heat and a film's interfaces are left out.", "known_error": "It usually reads low, and it failed its check on films. For about 55 bulk oxide glasses at room temperature, it gave a median 0.8 of the measured value, and 0.65 to 1.1 for eight in ten. About a quarter of those were measured as diffusivities, which we multiplied by our own heat capacities. For 19 oxide and nitride films the median was 0.8 too, but that range was 0.5 to 1.6, and it predicted the changes between one laboratory's films no better than assuming none. In–Zn and In–Ga–Zn oxides read 0.45 to 0.75, and no oxide of Hf or Zr could be checked. Other temperatures are nearly unchecked, and the cold values can be much lower still, as Si₃N₄'s was at 100 K.", "cautions": ["Some of these results are doubtful; see the notes after them."], "at_300_k_w_per_m_k": 0.567, "along_x_y_and_z_at_300_k_w_per_m_k": [0.593, 0.525, 0.584], "by_temperature_w_per_m_k": {"100 K": 0.33, "150 K": 0.418, "200 K": 0.481, "250 K": 0.529, "300 K": 0.567, "400 K": 0.622, "500 K": 0.659, "600 K": 0.684}, "notes_on_the_results": {"cautions": ["In this cell, some interpolated modes away from Γ are imaginary, and are left out."]}}, "dielectric_response": {"method": "Perturbation theory in r²SCAN+rVV10 by our DFT code, on a shifted 2×2×2 mesh, with the ions' part from the harmonic modes at Γ. One soft mode can dominate that part in a cell.", "known_error": "These weren't themselves checked against measurements. In 356 oxide cells both constants were a median 2% above those of a method in VASP, whose static constant erred by about 25% against measured oxides. That one was 1.6 to 1.8 times too high for five of nine films with much La or Zr, and only 0.4 to 0.6 of the four highest measured constants, those of Nb₂O₅, SrTa₂O₆, LaLuO₃ and a bismuth borate.", "electronic_dielectric_constant": 2.38, "static_dielectric_constant": 6.13, "mean_born_charges_e": {"Ba": 2.62, "O": -1.63, "P": 3.4, "Si": 3.32}}, "run_times": ["r²SCAN+rVV10 relaxation, perturbation theory with a field and Allen–Feldman sums in our DFT code (101 atoms): 485 s on 16 vCPUs (AMD EPYC)."]}